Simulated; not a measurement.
{"formula": "NiOF3", "space_group": "P-1", "property": "refractive index and optical absorption", "method": {"name": "r²SCAN+U+rVV10 by independent particles, moved to HSE06's gap, without excitons, local fields, phonons or spin–orbit coupling", "program": "dft", "known_error": "We have no test on magnets, and in our tests on 54 other crystals with direct gaps over 1.2 eV, it missed the refractive index measured below the gap by 3% on average."}, "notes": ["Local fields, which are strong in an O–O pair, would lower the index most along its bond, and can halve the birefringence.", "The onsets share the error of HSE06's gap. In our tests on 44 magnetic insulators of 3d metals, HSE06 missed the measured gap, mostly an edge of absorption, by 0.7 eV on average, and was usually too wide.", "The remaining notes are on the crystal's structure and ground state.", "In our tests on five chlorides and bromides, the gap in r²SCAN with a U was up to 1.5 eV too narrow. We have tested no fluoride, whose gap may be several eV too narrow.", "r²SCAN+U+rVV10 can choose the wrong magnetic order, or give one to a crystal that really has none.", "With a U, an order of the d orbitals can distort a crystal far more than it really does."], "caution": "Some of these results are doubtful; see the notes after them.", "values": {"refractive_index_at_long_wavelengths": 1.89, "electronic_permittivity": 3.58, "refractive_index_at_589_nm": 2.24, "refractive_index_at_589_nm_by_polarisation": {"at 47° from a": 1.78, "at 30° from b": 1.85, "at 43° from c": 2.92}, "birefringence_at_long_wavelengths": 0.554, "birefringence_at_589_nm": 1.134, "abbe_number": null, "onset_of_direct_absorption_at_1_per_μm_eV": 2.33, "onset_above_band_gap_eV": 0.03, "onset_of_direct_absorption_at_10_per_μm_eV": 2.36, "direct_absorption_at_589_nm_per_μm": 0, "efficiency_of_an_ideal_solar_cell_0.5_μm_thick_by_direct_absorption_percent": 15.6}, "structure": {"cell": {"a": 5.865, "b": 6.042, "c": 6.874, "alpha": 89.02, "beta": 78.12, "gamma": 80.23}, "sites": [["Ni", "2i", 0.0829, 0.1134, 0.1602], ["Ni", "2i", 0.0983, 0.606, 0.1662], ["O", "2i", 0.4292, 0.7828, 0.5442], ["O", "2i", 0.4506, 0.2914, 0.6023], ["F", "2i", 0.0256, 0.1111, 0.6799], ["F", "2i", 0.0377, 0.6232, 0.669], ["F", "2i", 0.183, 0.3333, 0.9746], ["F", "2i", 0.1836, 0.8456, 0.9508], ["F", "2i", 0.3503, 0.0627, 0.2356], ["F", "2i", 0.3924, 0.5459, 0.2442]], "relaxed_in": "r²SCAN+U+rVV10 (U = 2.4 eV on Ni)", "starting_structure": "a calculated one from the Alexandria database"}, "ground_state": {"method": "r²SCAN+U+rVV10", "program": "dft", "energy_above_hull_meV_per_atom": 76, "magnetic_order": "antiferromagnetic"}, "notes_on_the_results": {"notes": ["Every transition is moved up by 1.18 eV, which makes the least direct gap 2.33 eV, as in HSE06. The band gap in HSE06 is 2.30 eV, and without phonons nothing is absorbed between the two.", "The transition across r²SCAN+U+rVV10's least direct gap is weak: its Kane energy 2|p|²/m is 0.12 eV, as a mean over polarisations. No transition at that point up to 3.0 eV higher has a mean Kane energy of 1 eV. But absorption is strong just above that gap, so the transition across the least direct gap doesn't describe the edge.", "The polarisations' onsets lie close together: their spread, from where one reaches 1 per μm to where all do, is 0.06 eV.", "Up to 9 eV, the mean ε₂, smoothed by 0.1 eV, has 7 peaks, of which the lowest in energy and the most prominent are 3.6 at 2.5 eV, 2.0 at 5.5 eV, 2.0 at 6.1 eV and 1.4 at 7.7 eV.", "The mean index rises by 0.0260 from 656 to 486 nm, for an Abbe number of 48.0, which doesn't count, since the crystal absorbs at or near those wavelengths.", "Sunlight (AM1.5G) offers 9.0 mA/cm² above the band gap of 2.30 eV, of which a film 500 nm thick on a mirror, with no reflection at its front, absorbs 8.5. With only the radiative loss of a perfect absorber with that gap, a film's efficiency would be 15.6%. That is as uncertain as the absorption near the edge.", "The shift exceeds the gap that it corrects, so the strength of the absorption near the edge is uncertain. Where that absorption is strong, the index is uncertain too, even at long wavelengths. In a magnet one shift for all transitions is crude, and those within an ion's own shell, which colour many such crystals, are missing. Local fields would lower the index and the absorption most for light polarised perpendicular to its chains.", "The remaining notes are on the crystal's structure and ground state.", "The crystal's relaxation began in space group C2/m with 10 atoms in the primitive cell, and didn't keep that symmetry.", "Against the structure on which the magnetic orders were first compared, the lowest one's relaxation strains the crystal by up to 5.0% and shifts atoms by up to 0.28 Å."]}, "run_times": {"this_property": ["HSE06 single point with band energies (40 atoms, 18 k-points, bands at 8 k-points, spin-polarised): 1.7 min on 32 vCPUs (Intel Xeon).", "r²SCAN+U+rVV10 single point with independent-particle optics (40 atoms, 240 k-points, 120-point k-mesh for the optics, 327 bands, k·p interpolation between the k-points, spin-polarised): 17 min on 16 vCPUs (Intel Xeon).", "r²SCAN+U+rVV10 single point with independent-particle optics (40 atoms, 240 k-points, 1 k-point for the optics, 90 empty bands, spin-polarised): 21 min on 16 vCPUs (Intel Xeon).", "Together these used 11 vCPU-hours."]}}